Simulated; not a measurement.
{"formula": "Tm2Ni2Sn", "space_group": "P4/mbm", "property": "surface energy and work function", "of": {"face": "(2 0 1)", "termination": "Ni, with Tm at 0.22 Å beneath it as cut"}, "method": {"name": "r²SCAN on a slab", "program": "our DFT code", "known_error": "In our r²SCAN tests, work functions were 0.2 eV too low on average and up to 0.7 (37 faces of 16 crystals), and five elements' mean surface energies within 21% of measurement; compounds' are untested."}, "notes": ["The slab has no spin, so any moment that Ni would take up at the face is left out.", "The surface stress is rough: in our test on one face of a metal, it went from 0.8 to 1.9 N/m with the mesh and the thickness.", "The cut breaks 16.3 Tm–Ni (2.77 to 2.80 Å), 10.8 Tm–Sn (3.22 Å), 8.1 Tm–Tm (3.54 to 3.57 Å), 5.4 Ni–Sn (2.88 Å) and 2.7 Sn–Sn (3.57 Å) bonds per nm², for the two new faces together.", "The slab is bare and stoichiometric. A learned potential (PET-OMat) chose its cut and starting positions, from which r²SCAN relaxed it. A reconstruction may have been missed, and no other thickness was tried.", "The values leave out spin–orbit coupling.", "The remaining notes are on the crystal's structure and ground state.", "A real form can lie above another if it is made at high pressure or temperature. DFT can also misrank two forms, as r²SCAN puts rutile above anatase, and hcp Co above bcc.", "Tm is calculated as trivalent, with its 4f electrons held in the core, so their moment and levels are left out. Its PAW file is pslibrary's, regenerated with an added f projector that was set by agreement with VASP.", "The ground state's values with spin–orbit coupling are our DFT code's without it, plus the changes that VASP finds in r²SCAN, since our DFT code can't add it with our PAW files that hold 4f electrons in the core."], "structure": {"cell": {"a": 7.244, "c": 3.574}, "sites": [["Tm", "4g", 0.1726, 0.6726, 0], ["Ni", "4h", 0.3792, 0.8792, 0.5], ["Sn", "2b", 0, 0, 0.5]], "relaxed_in": "r²SCAN", "starting_structure": "a calculated one from the Materials Project", "slab": {"atoms": 50, "thickness_A": 12.7, "surface_cell": {"a": 7.24, "b": 10.18, "gamma": 90.0}}}, "values": {"surface_energy_J_per_m2": 1.25, "work_function_eV": 3.78, "tensile_surface_stress_averaged_over_directions_N_per_m": 1.4, "outer_atoms_move_out_from_slab_middle_A": {"Ni": -0.23}}, "ground_state": {"method": "r²SCAN", "program": "our DFT code", "energy_above_hull_meV_per_atom": 18, "magnetic_order_without_4f_moments": "none"}, "notes_on_the_results": {"notes": ["The remaining notes are on the crystal's structure and ground state.", "The crystal lies 18 meV per atom above another structure of this formula, one built by analogy with a form of Tm₂Ni₂Pb, in space group Cmmm."]}, "run_times": {"this_property": ["The learned potential PET-OMat, first guess at the structure, which DFT may not use (10 atoms): 14 s on 4 vCPUs (Intel Xeon).", "The learned potential PET-OMat, screening and relaxations of candidate slabs, 3 runs (at most 112 atoms): from 37 s (1 face) to 3.8 min (10 faces) on 16 vCPUs, summing to 5.7 min.", "Our DFT code, r²SCAN relaxation in a fixed cell, 4 runs (cell with vacuum): from 40 s (20 atoms, 55 k-points, 4 steps) to 3.1 min (50 atoms, 20 k-points, 6 steps) on 16 vCPUs (Intel Xeon), summing to 7.3 min.", "Our DFT code, r²SCAN single point, 7 runs: from 31 s (10 atoms, 1,152 k-points) to 5.0 min (50 atoms, 48 k-points, cell with vacuum) on 16 vCPUs (Intel Xeon), summing to 13 min.", "Together these used 6.8 vCPU-hours.", "These runs were for 4 cuts of its faces together."]}}